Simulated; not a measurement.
{"series": "Core levels after adsorption of iPrOH on the bare nonpolar faces of hexagonal semiconductors", "what_changes": "the compound", "about": "These values are gathered from the members' own records, and the series may have further members that aren't given here. A pair of members is compared in the methods that have both. The methods disagree on it if two put it in opposite orders, each by more than any stated margin, and it's otherwise too close to tell if one is within that margin. Signs are counted likewise. A percentage is null where the mean size is within the margin. Agreement between methods doesn't show that they're right.", "quantities": [{"quantity": "O 1s binding energy from the clean face's vacuum level, in eV", "methods_and_checks": ["Plane-wave PAW DFT in VASP 6.6.1, as the difference of total energies with and without a core hole, corrected on a surface for the hole's periodic images. Each functional takes the same structure, which r²SCAN+rVV10 in our DFT code relaxed, mostly from a learned potential's proposal. Each element's binding energies are tied to one measured line, so the functionals' agreement on their size shows little, and it's their changes between members that test them. The runs have a frozen core, and on our test molecules r²SCAN's 2p shifts of Al, Si, P and S were on average 6 to 7% larger than all-electron PySCF's, by up to 0.6 eV, and some metals' were off by as large a share or more. A small shift whose initial- and final-state parts nearly cancel can be off by a larger one. A member with unlike atoms of an element gives the sort that its note names. Unless the quantity names an element, that atom can be of another element from one member to the next, as the one that binds comes first. Outside metals each face has its own zero, its vacuum level, so a change of binding energy between faces includes that of their potentials, and spectra wouldn't show it as it stands. Members can differ in their site and coverage, and their own records have the known errors."], "members": [{"member": "bare AlN(10-10)", "note": "1s of O in iPrOH, bonded to H and C, and to Al of the surface; its sort is unchecked against measurements", "r²SCAN": 539.48, "HSE06": 539.47, "PBEsol": 539.45}, {"member": "bare GaN(10-10)", "note": "1s of O in iPrOH, bonded to H and C, and to Ga of the surface; its sort is unchecked against measurements", "r²SCAN": 537.49, "HSE06": 537.45, "PBEsol": 537.56}], "agreement": {"margin": 0.1, "all methods": {"on_each_member's_sign": {"agree": 2, "disagree": 0}, "on_each_pair's_order": {"agree": 1, "disagree": 0}}, "HSE06 against r²SCAN": {"on_each_member's_sign": {"agree": 2, "disagree": 0}, "on_each_pair's_order": {"agree": 1, "disagree": 0}, "mean_difference": -0.025, "mean_absolute_difference_as_percent_of_the_mean_size": 0.0, "mean_absolute_difference_in_changes_between_members_as_percent_of_their_mean_size": 1.5}, "PBEsol against r²SCAN": {"on_each_member's_sign": {"agree": 2, "disagree": 0}, "on_each_pair's_order": {"agree": 1, "disagree": 0}, "mean_difference": 0.02, "mean_absolute_difference_as_percent_of_the_mean_size": 0.0, "mean_absolute_difference_in_changes_between_members_as_percent_of_their_mean_size": 5.0}}}, {"quantity": "shift from free iPrOH's O bonded to H and C, in eV", "methods_and_checks": ["Plane-wave PAW DFT in VASP 6.6.1, as the difference of total energies with and without a core hole, corrected on a surface for the hole's periodic images. Each functional takes the same structure, which r²SCAN+rVV10 in our DFT code relaxed, mostly from a learned potential's proposal. Each element's binding energies are tied to one measured line, so the functionals' agreement on their size shows little, and it's their changes between members that test them. The runs have a frozen core, and on our test molecules r²SCAN's 2p shifts of Al, Si, P and S were on average 6 to 7% larger than all-electron PySCF's, by up to 0.6 eV, and some metals' were off by as large a share or more. A small shift whose initial- and final-state parts nearly cancel can be off by a larger one. A member with unlike atoms of an element gives the sort that its note names. Unless the quantity names an element, that atom can be of another element from one member to the next, as the one that binds comes first. Outside metals each face has its own zero, its vacuum level, so a change of binding energy between faces includes that of their potentials, and spectra wouldn't show it as it stands. Members can differ in their site and coverage, and their own records have the known errors."], "members": [{"member": "bare AlN(10-10)", "note": "1s of O in iPrOH, bonded to H and C, and to Al of the surface; counted from free iPrOH's O bonded to H and C; its sort is unchecked against measurements", "r²SCAN": 0.98, "HSE06": 0.97, "PBEsol": 0.88}, {"member": "bare GaN(10-10)", "note": "1s of O in iPrOH, bonded to H and C, and to Ga of the surface; counted from free iPrOH's O bonded to H and C; its sort is unchecked against measurements", "r²SCAN": -1.0, "HSE06": -1.04, "PBEsol": -1.0}], "agreement": {"margin": 0.1, "all methods": {"on_each_member's_sign": {"agree": 2, "disagree": 0}, "on_each_pair's_order": {"agree": 1, "disagree": 0}}, "HSE06 against r²SCAN": {"on_each_member's_sign": {"agree": 2, "disagree": 0}, "on_each_pair's_order": {"agree": 1, "disagree": 0}, "mean_difference": -0.025, "mean_absolute_difference_as_percent_of_the_mean_size": 2.5, "mean_absolute_difference_in_changes_between_members_as_percent_of_their_mean_size": 1.5}, "PBEsol against r²SCAN": {"on_each_member's_sign": {"agree": 2, "disagree": 0}, "on_each_pair's_order": {"agree": 1, "disagree": 0}, "mean_difference": -0.05, "mean_absolute_difference_as_percent_of_the_mean_size": 5.1, "mean_absolute_difference_in_changes_between_members_as_percent_of_their_mean_size": 5.1}}}, {"quantity": "C 1s binding energy from the clean face's vacuum level, in eV", "methods_and_checks": ["Plane-wave PAW DFT in VASP 6.6.1, as the difference of total energies with and without a core hole, corrected on a surface for the hole's periodic images. Each functional takes the same structure, which r²SCAN+rVV10 in our DFT code relaxed, mostly from a learned potential's proposal. Each element's binding energies are tied to one measured line, so the functionals' agreement on their size shows little, and it's their changes between members that test them. The runs have a frozen core, and on our test molecules r²SCAN's 2p shifts of Al, Si, P and S were on average 6 to 7% larger than all-electron PySCF's, by up to 0.6 eV, and some metals' were off by as large a share or more. A small shift whose initial- and final-state parts nearly cancel can be off by a larger one. A member with unlike atoms of an element gives the sort that its note names. Unless the quantity names an element, that atom can be of another element from one member to the next, as the one that binds comes first. Outside metals each face has its own zero, its vacuum level, so a change of binding energy between faces includes that of their potentials, and spectra wouldn't show it as it stands. Members can differ in their site and coverage, and their own records have the known errors."], "members": [{"member": "bare AlN(10-10)", "note": "1s of C in iPrOH, bonded to H, O and 2 C; its sort is unchecked against measurements", "r²SCAN": 292.29, "HSE06": 292.41, "PBEsol": 292.23}, {"member": "bare GaN(10-10)", "note": "1s of C in iPrOH, bonded to H, O and 2 C; its sort is unchecked against measurements", "r²SCAN": 291.75, "HSE06": 291.81, "PBEsol": 291.73}], "agreement": {"margin": 0.1, "all methods": {"on_each_member's_sign": {"agree": 2, "disagree": 0}, "on_each_pair's_order": {"agree": 1, "disagree": 0}}, "HSE06 against r²SCAN": {"on_each_member's_sign": {"agree": 2, "disagree": 0}, "on_each_pair's_order": {"agree": 1, "disagree": 0}, "mean_difference": 0.09, "mean_absolute_difference_as_percent_of_the_mean_size": 0.0, "mean_absolute_difference_in_changes_between_members_as_percent_of_their_mean_size": 11.1}, "PBEsol against r²SCAN": {"on_each_member's_sign": {"agree": 2, "disagree": 0}, "on_each_pair's_order": {"agree": 1, "disagree": 0}, "mean_difference": -0.04, "mean_absolute_difference_as_percent_of_the_mean_size": 0.0, "mean_absolute_difference_in_changes_between_members_as_percent_of_their_mean_size": 7.4}}}, {"quantity": "shift from free iPrOH's C bonded to H, O and 2 C, in eV", "methods_and_checks": ["Plane-wave PAW DFT in VASP 6.6.1, as the difference of total energies with and without a core hole, corrected on a surface for the hole's periodic images. Each functional takes the same structure, which r²SCAN+rVV10 in our DFT code relaxed, mostly from a learned potential's proposal. Each element's binding energies are tied to one measured line, so the functionals' agreement on their size shows little, and it's their changes between members that test them. The runs have a frozen core, and on our test molecules r²SCAN's 2p shifts of Al, Si, P and S were on average 6 to 7% larger than all-electron PySCF's, by up to 0.6 eV, and some metals' were off by as large a share or more. A small shift whose initial- and final-state parts nearly cancel can be off by a larger one. A member with unlike atoms of an element gives the sort that its note names. Unless the quantity names an element, that atom can be of another element from one member to the next, as the one that binds comes first. Outside metals each face has its own zero, its vacuum level, so a change of binding energy between faces includes that of their potentials, and spectra wouldn't show it as it stands. Members can differ in their site and coverage, and their own records have the known errors."], "members": [{"member": "bare AlN(10-10)", "note": "1s of C in iPrOH, bonded to H, O and 2 C; counted from free iPrOH's C bonded to H, O and 2 C; its sort is unchecked against measurements", "r²SCAN": 0.04, "HSE06": 0.1, "PBEsol": -0.07}, {"member": "bare GaN(10-10)", "note": "1s of C in iPrOH, bonded to H, O and 2 C; counted from free iPrOH's C bonded to H, O and 2 C; its sort is unchecked against measurements", "r²SCAN": -0.5, "HSE06": -0.49, "PBEsol": -0.58}], "agreement": {"margin": 0.1, "all methods": {"on_each_member's_sign": {"agree": 1, "disagree": 0, "too_close_to_tell": 1}, "on_each_pair's_order": {"agree": 1, "disagree": 0}}, "HSE06 against r²SCAN": {"on_each_member's_sign": {"agree": 1, "disagree": 0, "too_close_to_tell": 1}, "on_each_pair's_order": {"agree": 1, "disagree": 0}, "mean_difference": 0.035, "mean_absolute_difference_as_percent_of_the_mean_size": 13.0, "mean_absolute_difference_in_changes_between_members_as_percent_of_their_mean_size": 9.3}, "PBEsol against r²SCAN": {"on_each_member's_sign": {"agree": 1, "disagree": 0, "too_close_to_tell": 1}, "on_each_pair's_order": {"agree": 1, "disagree": 0}, "mean_difference": -0.095, "mean_absolute_difference_as_percent_of_the_mean_size": 35.2, "mean_absolute_difference_in_changes_between_members_as_percent_of_their_mean_size": 5.6}}}, {"quantity": "shift from free iPrOH's C bonded to 3 H and C, in eV", "methods_and_checks": ["Plane-wave PAW DFT in VASP 6.6.1, as the difference of total energies with and without a core hole, corrected on a surface for the hole's periodic images. Each functional takes the same structure, which r²SCAN+rVV10 in our DFT code relaxed, mostly from a learned potential's proposal. Each element's binding energies are tied to one measured line, so the functionals' agreement on their size shows little, and it's their changes between members that test them. The runs have a frozen core, and on our test molecules r²SCAN's 2p shifts of Al, Si, P and S were on average 6 to 7% larger than all-electron PySCF's, by up to 0.6 eV, and some metals' were off by as large a share or more. A small shift whose initial- and final-state parts nearly cancel can be off by a larger one. A member with unlike atoms of an element gives the sort that its note names. Unless the quantity names an element, that atom can be of another element from one member to the next, as the one that binds comes first. Outside metals each face has its own zero, its vacuum level, so a change of binding energy between faces includes that of their potentials, and spectra wouldn't show it as it stands. Members can differ in their site and coverage, and their own records have the known errors."], "members": [{"member": "bare AlN(10-10)", "note": "1s of C in iPrOH, bonded to 3 H and C; counted from free iPrOH's C bonded to 3 H and C (the mean of 2 such atoms, at 290.64 eV in r²SCAN, which lie from 290.56 to 290.73); its sort is unchecked against measurements", "r²SCAN": -0.07, "HSE06": -0.06, "PBEsol": -0.18}, {"member": "bare GaN(10-10)", "note": "1s of C in iPrOH, bonded to 3 H and C; counted from free iPrOH's C bonded to 3 H and C (the mean of 2 such atoms, at 290.64 eV in r²SCAN, which lie from 290.56 to 290.73); its sort is unchecked against measurements", "r²SCAN": -0.65, "HSE06": -0.65, "PBEsol": -0.71}], "agreement": {"margin": 0.1, "all methods": {"on_each_member's_sign": {"agree": 1, "disagree": 0, "too_close_to_tell": 1}, "on_each_pair's_order": {"agree": 1, "disagree": 0}}, "HSE06 against r²SCAN": {"on_each_member's_sign": {"agree": 1, "disagree": 0, "too_close_to_tell": 1}, "on_each_pair's_order": {"agree": 1, "disagree": 0}, "mean_difference": 0.005, "mean_absolute_difference_as_percent_of_the_mean_size": 1.4, "mean_absolute_difference_in_changes_between_members_as_percent_of_their_mean_size": 1.7}, "PBEsol against r²SCAN": {"on_each_member's_sign": {"agree": 1, "disagree": 0, "too_close_to_tell": 1}, "on_each_pair's_order": {"agree": 1, "disagree": 0}, "mean_difference": -0.085, "mean_absolute_difference_as_percent_of_the_mean_size": 23.6, "mean_absolute_difference_in_changes_between_members_as_percent_of_their_mean_size": 8.6}}}, {"quantity": "shift from the substrate's own line, of a surface atom that the species has changed, in eV", "methods_and_checks": ["Plane-wave PAW DFT in VASP 6.6.1, as the difference of total energies with and without a core hole, corrected on a surface for the hole's periodic images. Each functional takes the same structure, which r²SCAN+rVV10 in our DFT code relaxed, mostly from a learned potential's proposal. Each element's binding energies are tied to one measured line, so the functionals' agreement on their size shows little, and it's their changes between members that test them. The runs have a frozen core, and on our test molecules r²SCAN's 2p shifts of Al, Si, P and S were on average 6 to 7% larger than all-electron PySCF's, by up to 0.6 eV, and some metals' were off by as large a share or more. A small shift whose initial- and final-state parts nearly cancel can be off by a larger one. A member with unlike atoms of an element gives the sort that its note names. Unless the quantity names an element, that atom can be of another element from one member to the next, as the one that binds comes first. Outside metals each face has its own zero, its vacuum level, so a change of binding energy between faces includes that of their potentials, and spectra wouldn't show it as it stands. Members can differ in their site and coverage, and their own records have the known errors."], "members": [{"member": "bare AlN(10-10)", "note": "2p3/2 of surface Al bonded to 3 N, and to O of the species; its sort is unchecked against measurements", "r²SCAN": 0.58, "HSE06": 0.62, "PBEsol": 0.56}, {"member": "bare GaN(10-10)", "note": "2p3/2 of surface Ga bonded to 3 N, and to O of the species; its sort is unchecked against measurements", "r²SCAN": 0.32, "HSE06": 0.36, "PBEsol": 0.3}], "agreement": {"margin": 0.1, "all methods": {"on_each_member's_sign": {"agree": 2, "disagree": 0}, "on_each_pair's_order": {"agree": 1, "disagree": 0}}, "HSE06 against r²SCAN": {"on_each_member's_sign": {"agree": 2, "disagree": 0}, "on_each_pair's_order": {"agree": 1, "disagree": 0}, "mean_difference": 0.04, "mean_absolute_difference_as_percent_of_the_mean_size": 8.9, "mean_absolute_difference_in_changes_between_members_as_percent_of_their_mean_size": 0.0}, "PBEsol against r²SCAN": {"on_each_member's_sign": {"agree": 2, "disagree": 0}, "on_each_pair's_order": {"agree": 1, "disagree": 0}, "mean_difference": -0.02, "mean_absolute_difference_as_percent_of_the_mean_size": 4.4, "mean_absolute_difference_in_changes_between_members_as_percent_of_their_mean_size": 0.0}}}]}